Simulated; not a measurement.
{"formula": "HfAu4In", "space_group": "C2/m", "property": "surface energy and work function", "of": {"face": "(2 0 -1)", "termination": "half a plane of Au2In, with HfAu2 at 2.18 Å beneath it as cut"}, "method": {"name": "r²SCAN on a slab", "program": "dft", "known_error": "In our r²SCAN tests, work functions were 0.2 eV too low on average and up to 0.7 (37 faces of 16 crystals), and five elements' mean surface energies within 21% of measurement; compounds' are untested."}, "notes": ["The surface stress is rough: in our test on one face of a metal, it went from 0.8 to 1.9 N/m with the mesh and the thickness.", "The cut leaves half of one plane on each side, and a face that ends in a whole plane can have very different values.", "The cut breaks 23.7 Au–Au (2.88 to 2.93 Å), 19.8 Au–In (2.89 to 2.98 Å) and 7.9 Hf–Au (2.90 Å) bonds per nm², for the two new faces together.", "The slab is bare and stoichiometric. A learned potential (PET-OMat) chose its cut and starting positions, from which r²SCAN relaxed it. A reconstruction may have been missed, and no other thickness was tried.", "The values leave out spin–orbit coupling."], "structure": {"cell": {"a": 9.301, "b": 3.668, "c": 7.086, "beta": 111.56}, "sites": [["Hf", "2a", 0, 0, 0], ["Au", "4i", 0.3356, 0, 0.1577], ["Au", "4i", 0.3339, 0, 0.677], ["In", "2c", 0, 0, 0.5]], "relaxed_in": "r²SCAN", "starting_structure": "a calculated one from the Alexandria database", "slab": {"atoms": 48, "thickness_A": 17.8, "surface_cell": {"a": 7.34, "b": 7.14, "gamma": 75.1}}}, "values": {"surface_energy_J_per_m2": 1.35, "work_function_eV": 4.34, "tensile_surface_stress_averaged_over_directions_N_per_m": 1.6, "outer_atoms_move_out_from_slab_middle_A": {"Au": -0.2, "In": -0.12}}, "ground_state": {"method": "r²SCAN", "program": "dft", "energy_above_hull_meV_per_atom": 9, "magnetic_order": "none"}, "notes_on_the_results": {"notes": ["Another cut of this face gives 1.33 J/m²."]}, "run_times": {"this_property": ["The learned potential PET-OMat, first guess at the structure, which DFT may not use (6 atoms): 12 s on 4 vCPUs (AMD EPYC).", "The learned potential PET-OMat, screening and relaxations of candidate slabs, 3 runs (at most 112 atoms): from 46 s (1 face) to 4.9 min (16 faces) on 16 vCPUs (AMD EPYC), summing to 6.9 min.", "r²SCAN relaxation in a fixed cell, 5 runs (cell with vacuum): from 37 s (24 atoms, 40 k-points, 4 steps) to 4.5 min (48 atoms, 30 k-points, 6 steps) on 16 vCPUs, summing to 12 min.", "r²SCAN single point, 9 runs: from 25 s (6 atoms, 1,800 k-points) to 7.2 min (48 atoms, 64 k-points, cell with vacuum) on 16 vCPUs (Intel Xeon), summing to 21 min.", "Together these used 11 vCPU-hours.", "These runs were for 5 cuts of its faces together."]}}